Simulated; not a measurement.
{"formula": "Ca4Pd5P5", "space_group": "Cmcm", "property": "relaxed structure and formation energy", "method": {"name": "r²SCAN", "program": "dft", "known_error": "On compounds other than oxides and halides in our tests, it missed measured formation enthalpies by 0.06 eV per atom and volumes by 1.6% on average. Its competing phases and elements may have used any of our builds. Put on one zero, their energies agreed within 0.13 meV per atom in nine of ten, but about one magnetic run in fifty ended in another state."}, "notes": ["A learned potential took the relaxation's first steps, and DFT finished it. No distortion of lower symmetry was looked for, except any that an order of spins or orbitals brings, so the crystal may be unstable against one.", "The hull is built from a list of measured and predicted phases of these elements, in the same method. Most of those were relaxed by a learned potential and then loosely by DFT, which in a few left the potential's cell as it was.", "In our tests the cohesive energies of 22 transition metals missed by 0.4 eV per atom on average, and a compound carries its elements' errors in proportion.", "The states at the Fermi level are averaged over about 0.1 eV.", "A label such as Ca1 counts that element's sites, in the structure's order.", "The formation energy is relative to fcc Ca, fcc Pd (ferromagnetic in r²SCAN, unlike the real metal; the moments lower that metal by about 10 meV per Pd atom) and black P (measured enthalpies usually start from red P or else from white P, which lies higher).", "Our list of phases has no other structure of this formula, so none was compared."], "structure": {"cell": {"a": 4.086, "b": 31.148, "c": 8.186}, "sites": [["Ca", "8f", 0, 0.1939, 0.0054], ["Ca", "8f", 0, 0.4204, 0.5015], ["Pd", "4a", 0, 0, 0], ["Pd", "4c", 0, 0.1194, 0.25], ["Pd", "4c", 0, 0.4999, 0.25], ["Pd", "4c", 0, 0.7346, 0.25], ["Pd", "4c", 0, 0.8789, 0.25], ["P", "4c", 0, 0.0447, 0.25], ["P", "4c", 0, 0.2709, 0.25], ["P", "4c", 0, 0.3422, 0.25], ["P", "4c", 0, 0.6577, 0.25], ["P", "4c", 0, 0.9542, 0.25]], "relaxed_in": "r²SCAN", "before_relaxation": {"source": "a calculated one from the Materials Project", "space_group": "Cmcm", "cell": {"a": 4.135, "b": 31.188, "c": 8.263}, "sites": [["Ca", "8f", 0, 0.1939, 0.0053], ["Ca", "8f", 0, 0.4204, 0.5014], ["Pd", "4a", 0, 0, 0], ["Pd", "4c", 0, 0.1196, 0.25], ["Pd", "4c", 0, 0.4999, 0.25], ["Pd", "4c", 0, 0.7344, 0.25], ["Pd", "4c", 0, 0.8788, 0.25], ["P", "4c", 0, 0.0445, 0.25], ["P", "4c", 0, 0.2709, 0.25], ["P", "4c", 0, 0.3423, 0.25], ["P", "4c", 0, 0.6572, 0.25], ["P", "4c", 0, 0.9545, 0.25]]}}, "values": {"formation_energy_eV_per_atom": -1.073, "energy_above_hull_meV_per_atom": 1, "cohesive_energy_eV_per_atom": 4.34, "band_gap_eV": 0.0, "states_at_fermi_level_per_eV_per_atom": 0.34, "unenhanced_sommerfeld_coefficient_mJ_per_K2_per_mol_of_atoms": 0.81, "density_g_per_cm3": 5.4, "volume_Å3_per_atom": 18.61, "magnetic_order": "none", "dimensions_of_bonding": 3, "is_polar": false, "nearest_neighbours_Å": {"P–P": 2.22, "Pd–P": 2.33, "Ca–Pd": 3.06, "Ca–P": 3.07}, "neighbours": {"Ca1": "5 Pd (2 at 3.06, 1 at 3.08 and 2 at 3.13 Å) and 7 P (2 at 3.07, 2 at 3.12 and 3 at 3.13 Å)", "Ca2": "6 P at 3.08 to 3.19 Å and 8 Pd at 3.14 to 3.22 Å [CaP₆ trigonal prism]", "Pd1 and Pd3": "4 P at 2.48 to 2.49 Å, 4 Pd at 2.89 Å and 4 Ca at 3.21 to 3.22 Å", "Pd2, Pd4 and Pd5": "3 P at 2.33 to 2.39 Å and 6 Ca at 3.06 to 3.17 Å [PdP₃ trigonal plane]", "P1 and P5": "5 Pd at 2.33 to 2.49 Å and 4 Ca at 3.08 to 3.09 Å", "P2 and P3": "1 P at 2.22 Å, 2 Pd at 2.34 Å and 6 Ca at 3.12 to 3.19 Å", "P4": "3 Pd (2 at 2.37 and 1 at 2.39 Å) and 6 Ca (4 at 3.07 and 2 at 3.17 Å)"}, "lowest_mixture_of_other_formulas": [{"formula": "Ca3Pd4P4", "space_group": "Pmmm", "share_of_atoms": 0.786, "formation_energy_eV_per_atom": -1.058, "structure_is_from": "OQMD"}, {"formula": "CaPdP", "space_group": "Pmc2_1", "share_of_atoms": 0.214, "formation_energy_eV_per_atom": -1.133, "structure_is_by_analogy": true}], "energy_above_that_mixture_meV_per_atom": 1}, "notes_on_the_results": {"notes": ["Through its 7 P, Ca1 shares faces with 4 Ca, edges with 6 Ca and 5 Pd, and corners with 10 Ca and 6 Pd. Through its 6 P, Ca2 shares faces with 2 Ca, edges with 4 Ca and 8 Pd, and corners with 8 Ca (Ca–P–Ca 134 to 140°) and 9 Pd. Through its 3 to 4 P, each Pd shares edges with 4 to 6 Ca and 0 to 6 Pd, and corners with 4 to 8 Ca and 4 to 8 Pd (Pd–P–Pd 119 to 125°).", "The relaxed crystal is itself among the listed phases, one from the Materials Project, and the Materials Project or the COD lists a sample in its space group.", "No lower state came from starting with parallel spins."]}, "run_times": {"relaxation_and_ground_state": ["The learned potential PET-MAD, first guess at the structure, which DFT may not use (28 atoms): 16 s on 4 vCPUs (AMD EPYC).", "r²SCAN single point, 5 runs (28 atoms): from 12 s (80 k-points, light settings) to 70 s (288 k-points) on 16 vCPUs, summing to 2.5 min.", "r²SCAN relaxation (28 atoms, 80 k-points, 5 steps): 22 s on 16 vCPUs (AMD EPYC).", "r²SCAN single point with band energies (28 atoms, 120 k-points, bands at 122 k-points): 60 s on 16 vCPUs (AMD EPYC).", "Together these used 62 vCPU-minutes."]}}